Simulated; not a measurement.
{"title": "On bare CuO(111), one Cu atom takes 1 hfac", "sort": "removal by an acid", "process": "A model of a step in thermal atomic layer etching. Materials and reagents are varied systematically, so this pair needn't be a known or workable etch.", "surface": "bare CuO(111). The reacting atom is one of the top Cu atoms, chosen for its low coordination. It starts with 3 O as neighbours.", "notation": "Each energy is that of its equation's right side less the left, so it's negative where energy is released. What isn't in square brackets is a gas. hfac is hexafluoroacetylacetonate.", "series": [{"series": "On oxides, a metal atom takes 1 hfac", "what_changes": "the surface", "here": "bare CuO(111)"}, {"series": "On bare CuO(111), one Cu atom takes 1 of an anionic ligand", "what_changes": "the ligand", "here": "hfac"}, {"series": "On bare CuO(111), one Cu atom takes one hfac after another", "what_changes": "their number", "here": 1}], "method": {"slab": "The slab was cut from the crystal, at r²SCAN+rVV10's lattice, as a stoichiometric and nonpolar one whose ending the learned potential PET-MAD chose. Both its sides were relaxed in r²SCAN+rVV10 before its lowest atoms were held. Its ions start in high spin, in an antiferromagnetic order. The searches for lower electronic states keep that order, and no Hubbard U is used. For this record DFT relaxed all but the 32 held atoms of the slab's 128 (Cu₆₄O₆₄), in a periodic cell of 11.49 by 12.90 Å at 111° (1.39 nm²) that is 27.5 Å high.", "dft": "Plane-wave PAW DFT in our DFT code, with a cutoff of 570 eV (around which the plane waves fade out), a 2×2 mesh of k-points shifted from Γ by 0.5 and 0.5 of a step, Gaussian smearing of 0.02 eV and a dipole correction. Each gas is one molecule in a box, at the same cutoff. Structures were converged on r²SCAN+rVV10's own forces, to 0.03 eV/Å unless a doubt says otherwise, by our optimiser, in which a learned potential only chooses the next point. Each energy is then a single point with a search for lower electronic states, magnetic ones included. The values in HSE06-D3(BJ), rev-vdW-DF2 and RPBE are such single points on r²SCAN+rVV10's structures, and not those methods' own minima or saddles. RPBE has no dispersion term, so can put a state that dispersion binds, as it does a large adsorbed molecule, far too high.", "search": "Each changed surface was searched with the potential PET-MAD-S 1.6, learned from r²SCAN without spin, with D3(BJ) added, in 432 relaxations from random starts, short hot dynamics, ligands placed anew, hops of anions and hops of protons. The lowest forms were then annealed and ranked again by a second learned potential, for further starts. Only forms in which every ligand is whole and bonded to the reacting atom, and no other metal atom has moved by over 1.6 Å, were counted. Those counts include a deeper search, from new starts and with more moves of anions, for the surface with 1 hfac on its Cu atom and 1 H on its O atoms. Molecules' shapes and spins were searched with the learned potential OrbMol-v2. DFT relaxed the lowest one or few of each, and its own lowest is given. A lower form may exist."}, "known_errors": ["This sort missed our check against whether acetylacetone etches oxide powders continuously, a little or not at all, which tests only an order. Over 9 cases, the energy of an atom's whole removal from one flat face in r²SCAN+rVV10 put 7 of 20 like pairs (35%) in the measured order, where the mark was 75% and chance gives 50%. So these energies alone don't tell which oxides an acid etches. No other acid was tested. Split afterwards, 4 of 6 pairs of one valence were right, but only 3 of the other 14. The likely reason is that these energies lack the entropy of the gas that is used up, and so favour a metal that takes more ligands.", "A search with twice the effort and another seed led DFT to a form of one of the changed surfaces over 0.1 eV lower in 11 of 46 repeated cases (by up to 1.33 eV). Those repeats were made without any deeper search. On halides, slabs with 1.5 to 2.1 times the atoms changed 12 cases' energies by 0.076 eV on average (2.1% of their mean size), and by at most 0.22. VASP, on the same structures and where it found the same total moments, changed 26 cases' energies by 0.035 eV on average (1.3% of their mean size), and by at most 0.18. A finer k-mesh changed 24 cases' energies by 0.007 eV on average (0.2% of their mean size), and by at most 0.08.", "With two or more ligands on the atom, one search alone can miss a far lower form. ", "Molecules and crystals passed our check of the changes between like cases, against measured or tabulated enthalpies, which include the vibrations that these energies lack. r²SCAN+rVV10's mean errors, with their shares of the enthalpies' mean size, were 0.17 eV (5%) for 19 sublimations of halides, 0.10 eV (9%) for 13 gaseous dimers and adducts, 0.31 eV (33%) for 9 gas reactions that each exchange two to four F for Cl (half of it from InF₃ alone) and 0.33 eV (35%) for 4 reactions that form gaseous acetylacetonates. In the first two groups its values mostly lie above the enthalpies. On r²SCAN+rVV10's structures the four shares were 4, 8, 50 and 52% in HSE06-D3(BJ); 11, 10, 39 and 46% in rev-vdW-DF2; 43, 42, 41 and 53% in RPBE; 4, 5, 35 and 24% in ωB97M-V.", "Energies are electronic ones, extrapolated to no smearing, with no zero-point, thermal or entropy terms and no spin–orbit coupling. They hold for this slab and coverage, and the slab's size wasn't varied for this case.", "These are differences between minima. No barrier was calculated, nor any decomposition of the ligands, and each gas is the one written molecule, though some would condense or form larger ones."], "doubts": ["r²SCAN+rVV10 makes CuO's cell 10% shorter along a and 14% longer along b than measured (Crystallography Open Database, 7212242), and the slab has that lattice."], "values": [{"quantity": "energy to take up the last ligand from its acid", "definition": "[the starting surface] + Hhfac → [the surface with 1 hfac on its Cu atom and 1 H on its O atoms]", "eV": {"r²SCAN+rVV10": -2.42, "HSE06-D3(BJ)": -2.31, "rev-vdW-DF2": -1.44, "RPBE": -0.08}, "agreement": "The 3 methods with dispersion agree on the sign, and span 0.98 eV, or 40% of r²SCAN+rVV10's value. RPBE, without dispersion, has the same sign as r²SCAN+rVV10."}], "notes": ["In RPBE and rev-vdW-DF2 a slab has next to no gap where r²SCAN+rVV10 gives it one, so those values are less sure.", "rev-vdW-DF2's values are less sure, since the program warned of the starting surface and the surface with 1 hfac on its Cu atom and 1 H on its O atoms (changed order, unconfirmed state).", "In rev-vdW-DF2 the atoms' moments differ much from r²SCAN+rVV10's in the starting surface and the surface with 1 hfac on its Cu atom and 1 H on its O atoms.", "RPBE's values are less sure, since the program warned of the starting surface and the surface with 1 hfac on its Cu atom and 1 H on its O atoms (changed order, lower energy magnetic state, unconfirmed state, unfinished search).", "In RPBE the atoms' moments differ much from r²SCAN+rVV10's in the starting surface and the surface with 1 hfac on its Cu atom and 1 H on its O atoms."], "states": {"about": "All of these are r²SCAN+rVV10's, unless a key names another method. An atom's number is its place in the cell, and a bonded neighbour is any atom within about 1.3 times the sum of the covalent radii. Atoms' moments are Hirshfeld's. A slab's gap and edges are those of the whole thin slab at its k-points, surface states and underside included, so they aren't the material's own. Those points omit Γ, so they can overstate even the slab's gap, and serve only to compare states. The dipole is the whole cell's, and is positive where its positive end is on top. Numbers differ from state to state. Positions are those of the reacting atom, its ligands and their bonded neighbours, or of the atoms around a vacancy, with the vacuum along +z.", "each": [{"state": "the starting surface", "formula": "Cu₆₄O₆₄", "bonded_neighbours_Å": {"Cu60": "O120 1.81, O112 1.90, O100 1.93"}, "bonds_that_tie_it_to_the_surface_Å": {"Cu60": [1.81, 1.9, 1.93]}, "bader_charges_e": {"Cu60": 0.99}, "moments_muB": {"cell": 0.0, "Cu60": 0.51, "sizes on the other Cu": "0.51 to 0.57"}, "gap_eV": {"r²SCAN+rVV10": 0.4, "HSE06-D3(BJ)": 2.13}, "band_edges_from_the_vacuum_eV": {"r²SCAN+rVV10": {"highest_filled": -5.41, "lowest_empty": -5.01}, "HSE06-D3(BJ)": {"highest_filled": -6.24, "lowest_empty": -4.11}}, "dipole_e_Å": 0.0, "positions_Å": "Cu60 -0.82 9.62 13.59; O100 -0.86 9.41 11.67; O112 -0.52 11.47 13.26; O120 -1.07 7.91 14.11"}, {"state": "the surface with 1 hfac on its Cu atom and 1 H on its O atoms", "formula": "Cu₆₄C₅H₂O₆₆F₆", "other_starts_relaxed_by_dft_lie_higher_by_eV": [0.1, 0.11, 0.11, 0.11], "bonded_neighbours_Å": {"Cu60": "O112 1.91, O100 1.93, O120 1.99, O130 2.00, Cu62 2.74", "H129": "O120 0.97"}, "bonds_that_tie_it_to_the_surface_Å": {"Cu60": [1.91, 1.93, 1.99]}, "ligands'_bonds_to_metal_atoms_Å": ["hfac: O130–Cu60 2.00, O142–Cu45 2.02"], "rise_from_its_starting_place_Å": 0.12, "bader_charges_e": {"Cu60": 1.14, "O130": -1.19, "O142": -1.2, "sum over the ligands": -0.79}, "moments_muB": {"cell": 0.0, "Cu60": 0.57, "sizes on the other Cu": "0.50 to 0.58"}, "gap_eV": {"r²SCAN+rVV10": 0.4, "HSE06-D3(BJ)": 2.09}, "band_edges_from_the_vacuum_eV": {"r²SCAN+rVV10": {"highest_filled": -5.29, "lowest_empty": -4.9}, "HSE06-D3(BJ)": {"highest_filled": -6.14, "lowest_empty": -4.06}}, "dipole_e_Å": 0.09, "positions_Å": "Cu45 -3.54 9.64 13.68; Cu60 -0.64 9.77 13.71; Cu62 2.10 9.62 13.65; O100 -0.86 9.41 11.83; O112 -0.44 11.59 13.18; O120 -0.99 7.88 14.23; H129 -1.04 7.97 15.20; O130 0.36 10.10 15.41; C131 0.10 11.01 16.24; C132 1.32 11.60 16.98; F133 1.19 12.92 17.16; F134 2.45 11.37 16.30; F135 1.44 11.03 18.19; C136 -1.16 11.48 16.62; C137 -2.35 10.92 16.17; C138 -3.66 11.42 16.80; F139 -4.71 11.23 15.98; F140 -3.61 12.72 17.13; F141 -3.90 10.72 17.92; O142 -2.45 9.96 15.36; H143 -1.21 12.30 17.33"}, {"state": "Hhfac", "formula": "C₅H₂O₂F₆", "bonded_neighbours_Å": {"H1": "O14 1.01"}, "bader_charges_e": {"H1": 0.65, "O14": -1.16}}]}, "run_times": ["r²SCAN+rVV10 relaxation in our DFT code, with the learned potential PET-MAD choosing the steps, 6 runs (128 to 143 atoms): 198 to 1,022 s each on 32 vCPUs (AMD EPYC).", "r²SCAN+rVV10 single point in our DFT code, with a search for lower electronic states, 6 runs (128 to 143 atoms): 433 to 1,068 s each on 32 vCPUs (AMD EPYC, Intel Xeon).", "search for low forms with the learned potential PET-MAD and D3(BJ), 4 runs (129 to 143 atoms): 1,378 to 3,415 s each on 16 vCPUs (AMD EPYC, Intel Xeon).", "search for low forms with the learned potential PET-MAD and D3(BJ) (128 atoms): 2,122 s on 32 vCPUs (AMD EPYC).", "rev-vdW-DF2 single point in our DFT code, with a search for lower electronic states, 2 runs (128 to 143 atoms): 1,757 to 5,864 s each on 32 vCPUs (AMD EPYC, Intel Xeon).", "RPBE single point in our DFT code, with a search for lower electronic states, 2 runs (128 to 143 atoms): 2,203 to 4,202 s each on 32 vCPUs (AMD EPYC, Intel Xeon).", "HSE06-D3(BJ) single point in our DFT code, with a search for lower electronic states (128 atoms): 51 s on one H100.", "anneals by molecular dynamics, and relaxations with a learned potential, and not DFT (143 atoms): 114 s on one shared H100.", "HSE06-D3(BJ) single point in our DFT code, with a search for lower electronic states (143 atoms): 46 s on one H200.", "search for a molecule's low forms with the learned potential OrbMol-v2 (15 atoms): 82 s on 8 vCPUs (AMD EPYC).", "r²SCAN+rVV10 relaxation of a molecule in our DFT code, with the learned potential OrbMol-v2 choosing the steps (15 atoms): 27 s on 16 vCPUs (AMD EPYC).", "r²SCAN+rVV10 single point of a molecule in our DFT code, with a search for lower electronic states (15 atoms): 29 s on 16 vCPUs (AMD EPYC).", "rev-vdW-DF2 single point of a molecule in our DFT code, with a search for lower electronic states (15 atoms): 20 s on 16 vCPUs (AMD EPYC).", "RPBE single point of a molecule in our DFT code, with a search for lower electronic states (15 atoms): 13 s on 16 vCPUs (AMD EPYC).", "HSE06-D3(BJ) single point of a molecule in our DFT code, with a search for lower electronic states (15 atoms): 19 s on one H200.", "ωB97M-V single point of a molecule in our DFT code, with a search for lower electronic states (15 atoms): 22 s on one H200."]}